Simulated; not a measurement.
{"material": "amorphous AlN", "defect": "O in place of N", "method": "These results are calculated by density functional theory, in the hybrid HSE06 unless a key names another functional. The film is modelled by 6 periodic cells, with no surface, which were chosen from 12 for a low energy and a wide gap. First the learned potential PET-MAD-S 1.6 quenched them from the melt at about 100 K/ps, with springs to keep hot anions from pairing. r²SCAN then aged each by keeping whichever of over 100 local disturbances lowered it, and r²SCAN+rVV10 relaxed it to zero stress. Plain r²SCAN then relaxed its atoms once more. Each site is a random N atom of a cell. The film only relaxes about the defect, and isn't melted or annealed with it, so an impurity that was there during growth may be bonded otherwise. Our plane-wave PAW DFT code relaxed each charge at fixed volume and spin, first in r²SCAN (500 eV) from distorted starts and from the neighbouring charges' structures, and then in HSE06 (450 eV) from the best of those, at the k-point (¼, ¼, ¼), with Γ too for the band edges. Spin–orbit coupling and zero-point motion are left out. Charged cells have Kumagai and Oba's correction, and vertical levels that of Gake et al., both in our own code, with the film's dielectric constants from perturbation theory in r²SCAN, at Γ in one to three of its cells.", "known_error": "In our tests, mostly on vacancies, H and main-group guests in oxides and nitrides, a site's thermodynamic level in HSE06 moved by 0.05 eV in VASP at the same structures (root mean square), by 0.2 in a cell four times as large, and by 0.2 with 60% more starts, which moved a mean of six sites by 0.1. Most hardly moved, and a few by 1 eV or more. Those starts moved HSE06's vertical levels by 0.4 eV, and formation energies in both HSE06 and r²SCAN by 0.2, apart from two sites in Si₃N₄. Where we compared them, HSE06's gaps of such cells lay from about 1.5 eV under measured ones (SiO₂ and AlN) to about 1 over (Nb₂O₅), so whether a level near an edge is in a real film's gap isn't settled.", "check_against_measurements": "We found no measured level of an identified defect in an amorphous nitride. In HSE06, eleven vertical levels in amorphous oxides were 0.9 eV from measured absorption, photoemission and detrapping energies (root mean square), which misses our bar of 0.6, though an absorption also has the attraction that these leave out. The error in a change was 1.2 eV, against 2.1 for predicting none. HSE06's thermodynamic levels in two silicate glasses failed against redox potentials in melts: under 80% of pairs were in order, and changes were worse than predicting none. A melt compensates each charge and these cells don't, and the errors follow the defect's charge, by about 1 eV for each unit.", "definitions": "A level is the Fermi level at which two relaxed charges are equal in energy, whatever barrier lies between them. A vertical level keeps the atoms of its first charge, and has no attraction between electron and hole. Each method's edges are its own highest filled and lowest empty levels of the same cell with nothing added. They can be tail states, and they and the film's own traps can lie on the miscoordinated atoms that a fast quench leaves. U is the level at which a charge gains an electron less that at which it loses one. It is given only at sites where every carrier is on or beside the defect, so its mean needn't be the difference of the mean levels. A carrier counts as spread if under about half of it lies in a sphere of 15 atoms' volume. So small a cell can't hold a shallow, hydrogen-like state. A state with no unpaired electron is spin-restricted. Each method has its own state of each charge, which is the lowest that it found, except that one with a spread carrier has to be 0.7 eV lower to count, and one with a carrier trapped elsewhere 0.5 eV. Charges that weren't tried can be lower, as the film itself can trap further carriers. A bond is any contact within 0.45 Å of the covalent radii's sum that no third atom bridges at over 80°. Formation energies have the Fermi level at the method's own valence edge, and exchange atoms with O₂ molecules and N₂ molecules. They leave out what the glass itself gained, where undoing the defect shows a gain. An atom's spin or share is that in its Voronoi cell.", "charges_tried": ["+1", "0", "−1"], "site": "1 of 6", "place_angstrom": [10.84, 8.04, 0.34], "bonds_of_the_N_that_was_there_in_r2scan": "Al at 1.82, Al at 1.85, Al at 1.88, Al at 1.98 Å", "the_host_cells_atoms_by_number_of_bonds_in_r2scan": {"Al": {"3": 3, "4": 49, "5": 2}, "N": {"3": 2, "4": 51, "5": 1}}, "structure_before_relaxing_made_from_the_r2scan_host": {"lattice_angstrom": [[10.972, -0.127, -0.09], [-0.129, 10.337, -0.141], [-0.092, -0.14, 10.443]], "positions_angstrom": {"Al1": [5.47, 5.63, 4.34], "Al2": [7.01, 1.34, 4.86], "Al3": [6.74, 2.03, 1.72], "Al4": [10.19, 6.32, 4.29], "Al5": [3.84, 8.6, 9.27], "Al6": [10.75, 4.83, 9.37], "Al7": [0.8, 8.57, 9.4], "Al8": [9.38, 4.44, 1.67], "Al9": [1.65, 6.93, 5.14], "Al10": [2.84, 5.23, 2.66], "Al11": [7.05, 6.81, 0.55], "Al12": [7.99, 4.62, 7.83], "Al13": [0.64, 9.15, 3.95], "Al14": [5.4, 4.92, 1.94], "Al15": [9.89, 7.21, 7.39], "Al16": [7.62, 1.52, 7.86], "Al17": [5.3, 0.27, 7.46], "Al18": [8.82, 9.22, 3.79], "Al19": [3.38, 9.88, 4.87], "Al20": [5.1, 5.78, 8.97], "Al21": [0.51, 3.76, 3.93], "Al22": [2.85, 6.71, 0.05], "Al23": [0.71, 2.56, 0.64], "Al24": [5.67, 0.58, 10.02], "Al25": [2.01, 1.23, 3.03], "Al26": [10.78, 9.93, 0.9], "Al27": [3.81, 2.55, 0.87], "Al28": [4.61, 7.52, 6.63], "Al29": [10.83, 4.55, 6.49], "Al30": [7.0, 8.49, 8.48], "Al31": [8.34, 4.03, 4.35], "Al32": [1.98, 2.13, 6.27], "Al33": [9.34, 7.15, -0.18], "Al34": [4.79, 7.89, 2.25], "Al35": [5.08, 0.34, 2.57], "Al36": [6.36, 3.67, 9.68], "Al37": [7.57, 9.3, 1.2], "Al38": [2.52, 3.76, 8.76], "Al39": [2.58, 9.75, 1.14], "Al40": [0.64, 7.19, 1.79], "Al41": [4.37, 2.76, 3.86], "Al42": [7.81, 6.54, 2.83], "Al43": [3.14, 4.66, 5.68], "Al44": [10.6, 0.41, 8.47], "Al45": [9.1, 2.41, 10.29], "Al46": [0.74, 9.64, 6.51], "Al47": [8.67, 9.6, 6.28], "Al48": [2.26, 6.15, 7.94], "Al49": [7.73, 6.75, 5.73], "Al50": [2.4, 0.83, 9.16], "Al51": [5.85, 8.85, 4.79], "Al52": [9.99, 1.54, 5.62], "Al53": [9.47, 1.6, 2.7], "Al54": [5.18, 3.38, 6.76], "N55": [8.71, 6.1, 1.23], "N56": [3.77, 8.3, 0.71], "N57": [3.51, 0.99, 1.84], "N58": [4.13, 0.13, 9.01], "N59": [1.88, 8.89, 5.3], "N60": [8.19, 7.98, 7.05], "N61": [5.94, 7.04, 5.39], "N62": [6.19, 1.79, 6.59], "N63": [10.28, 0.98, 10.23], "N64": [6.8, 0.02, 8.61], "N65": [6.06, 4.54, 7.99], "N66": [1.33, 0.89, 7.56], "N67": [0.32, 3.02, 5.7], "N68": [9.24, 0.91, 7.22], "N69": [8.5, 4.9, 6.07], "N70": [7.76, 8.08, 10.09], "N71": [6.0, 5.39, 0.2], "N72": [1.4, 10.07, 10.19], "N73": [8.68, 7.36, 4.2], "N74": [1.93, 4.93, 4.28], "N75": [0.96, 4.72, 8.14], "N76": [0.52, 7.38, 3.55], "N77": [1.17, 9.91, 2.4], "N78": [2.24, 7.64, 8.94], "N79": [10.5, 3.85, 0.26], "N80": [7.4, 9.87, 4.85], "N81": [2.93, 1.44, 4.68], "N82": [0.0, 6.48, 6.11], "N83": [4.41, 6.22, 2.89], "N84": [2.27, 2.5, 10.09], "N85": [6.92, 4.95, 3.31], "N86": [8.68, 2.14, 4.41], "N87": [3.38, 5.31, 9.24], "N88": [8.44, 2.71, 1.56], "N89": [4.63, 9.35, 6.15], "N90": [3.94, 3.73, 2.26], "N91": [9.92, 4.64, 3.47], "N92": [5.26, 7.59, 8.43], "N93": [9.4, 5.9, 8.72], "N94": [4.79, 4.11, 5.09], "N95": [5.9, 1.79, 3.42], "N96": [3.23, 3.27, 7.09], "N97": [8.01, 3.02, 8.94], "N98": [3.1, 6.41, 6.32], "N99": [10.26, 9.9, 5.0], "N100": [9.12, 10.03, 2.12], "N101": [0.51, 2.34, 2.6], "N102": [4.54, 9.26, 3.49], "N103": [6.39, 0.22, 1.23], "N104": [1.79, 5.93, 1.28], "N105": [6.67, 7.82, 2.07], "N106": [5.6, 2.51, 0.18], "N107": [10.71, 8.84, 7.85], "O108": [10.84, 8.04, 0.34]}}, "gap_in_hse06_ev": 3.72, "gap_in_r2scan_ev": 2.96, "levels": [{"charges": "+1/0", "above_valence_edge_in_hse06_ev": 3.05, "below_conduction_edge_in_hse06_ev": 0.68, "above_valence_edge_in_r2scan_ev": 2.36, "notes_on_hse06": ["Here a carrier lies mainly on the film's atoms beyond the defect's first neighbours at charge 0, in a trap that the film has anyway or that the defect made."]}, {"charges": "0/−1", "above_valence_edge_in_hse06_ev": 3.19, "below_conduction_edge_in_hse06_ev": 0.54, "above_valence_edge_in_r2scan_ev": 2.74, "notes_on_hse06": ["Here a carrier lies mainly on the film's atoms beyond the defect's first neighbours at charge 0 and −1, in a trap that the film has anyway or that the defect made."]}], "states_in_hse06": [{"charge": "+1", "unpaired_electrons": 0, "lowest_of_the_charges_tried_at_fermi_levels": "below 3.05 eV", "formation_energy_in_hse06_ev": -4.57, "formation_energy_in_r2scan_ev": -3.98, "correction_included_in_hse06_ev": 0.16, "bonds_of_the_added_O": "Al at 1.86, Al at 1.87, Al at 1.99, Al at 2.02 Å", "unpaired_electrons_tried_in_either_method": [0], "starts": {"HSE06": 1, "r²SCAN": 10}, "largest_force_ev_per_angstrom": 0.007, "relaxed_positions_of_atoms_that_moved_over_0.15_angstrom": {"Al11": [6.43, 7.25, 0.25], "Al40": [0.2, 6.92, 1.81], "Al42": [7.85, 6.56, 2.65], "N55": [9.28, 6.22, 1.41]}}, {"charge": "0", "unpaired_electrons": 1, "carriers": "some trapped elsewhere in the film", "lowest_of_the_charges_tried_at_fermi_levels": "above 3.05 eV and below 3.19 eV", "formation_energy_in_hse06_ev": -1.52, "formation_energy_in_r2scan_ev": -1.62, "bonds_of_the_added_O": "Al at 1.86, Al at 1.87, Al at 2.01, Al at 2.02 Å", "atoms_with_most_spin": [{"atom": "Al29", "spin": 0.31, "from_the_added_atom_angstrom": 5.4, "bonds": "N at 1.88, N at 1.92, N at 1.92 Å"}, {"atom": "Al6", "spin": 0.15, "from_the_added_atom_angstrom": 3.6, "bonds": "N at 1.78, N at 1.81, N at 1.84 Å"}, {"atom": "Al12", "spin": 0.11, "from_the_added_atom_angstrom": 5.2, "bonds": "N at 1.85, N at 2.00, N at 2.00, N at 2.13 Å"}], "other_minima": [{"uncorrected_energy_over_this_in_hse06_ev": 0.31, "unpaired_electrons": 1}], "unpaired_electrons_tried_in_either_method": [1], "starts": {"HSE06": 3, "r²SCAN": 23}, "largest_force_ev_per_angstrom": 0.03, "relaxed_positions_of_atoms_that_moved_over_0.15_angstrom": {"Al6": [10.55, 4.64, 9.14], "Al11": [6.45, 7.26, 0.24], "Al29": [10.91, 4.41, 6.57], "Al40": [0.21, 6.89, 1.82], "Al42": [7.85, 6.57, 2.62], "N55": [9.28, 6.22, 1.4], "N69": [8.18, 5.0, 5.92], "N85": [6.93, 4.98, 3.14]}}, {"charge": "−1", "unpaired_electrons": 0, "carriers": "some trapped elsewhere in the film", "lowest_of_the_charges_tried_at_fermi_levels": "above 3.19 eV", "formation_energy_in_hse06_ev": 1.66, "formation_energy_in_r2scan_ev": 1.12, "correction_included_in_hse06_ev": 0.34, "bonds_of_the_added_O": "Al at 1.76, Al at 1.76, Al at 1.83 Å", "shortest_new_or_shortened_unbridged_contacts_between_the_films_cations": ["Al12–Al29 at 2.76 Å"], "trapped_pairs": [{"what": "a pair of electrons", "mainly_on": [{"atom": "Al12", "share": 0.23, "from_the_added_atom_angstrom": 5.9, "bonds": "N at 1.84, N at 2.03, N at 2.05, Al at 2.76 Å"}, {"atom": "Al29", "share": 0.22, "from_the_added_atom_angstrom": 5.7, "bonds": "N at 1.87, N at 1.97, N at 2.05, Al at 2.76 Å"}, {"atom": "N69", "share": 0.17, "from_the_added_atom_angstrom": 6.6, "bonds": "Al at 1.82, Al at 1.84, Al at 1.84 Å"}]}], "other_minima": [{"uncorrected_energy_over_this_in_hse06_ev": 0.1, "unpaired_electrons": 0}, {"uncorrected_energy_over_this_in_hse06_ev": 0.77, "unpaired_electrons": 2}], "unpaired_electrons_tried_in_either_method": [0, 2], "starts": {"HSE06": 3, "r²SCAN": 37}, "largest_force_ev_per_angstrom": 0.035, "relaxed_positions_of_atoms_that_moved_over_0.15_angstrom": {"Al4": [10.12, 6.24, 4.4], "Al6": [11.25, 5.09, 9.78], "Al7": [0.71, 8.38, 9.27], "Al12": [8.06, 4.3, 7.51], "Al26": [10.82, 10.06, 0.98], "Al29": [10.75, 4.42, 6.91], "Al31": [8.22, 4.03, 4.23], "Al33": [9.45, 7.32, -0.01], "Al40": [0.64, 7.26, 1.94], "Al47": [8.79, 9.52, 6.34], "N69": [7.93, 4.94, 5.79], "N72": [1.3, 9.89, 10.18], "N75": [1.11, 4.7, 8.31], "N82": [-0.05, 6.34, 6.2], "N85": [6.86, 4.95, 3.11], "N93": [10.5, 6.67, 9.16], "N97": [7.93, 2.87, 8.95], "N104": [1.64, 6.0, 1.12], "O108": [10.69, 8.24, 0.84]}}]}